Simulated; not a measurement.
{"fragment": "BN", "formula": "BN", "face": "MnP-type RhSi(011)", "about": "Part of a survey of atoms and small clusters of C, B, Si and P, some with N or O, which a precursor or co-reactant might leave in the thermal atomic layer deposition of RhSi on itself. The slab was cut from the crystal at rev-vdW-DF2's lattice (a = 5.570, b = 3.107, c = 6.393 Å), and is 7.0 Å thick, with its lowest 50% of atoms held and Si outermost. In rev-vdW-DF2 it had the lowest surface energy of 38 endings of 9 low-index faces that aren't polar, each in its smallest cell, at chemical potentials midway between those of the film's equilibria with its two neighbouring solids. In rev-vdW-DF2's tests of this slab with Cl, CO and an adatom, a finer k-mesh than the energies' moved an energy of adsorption by up to 0.02 eV (1.2%), and more held layers by 0.05 eV (3.8%), where the percentages are of those energies' mean size. The film is taken to be this form of the crystal, though it may grow in another, or be amorphous.", "method": "Plane-wave PAW DFT. rev-vdW-DF2 made the structures and vibrations, from starts that learned potentials proposed, and r²SCAN+rVV10, optB88-vdW and RPBE are single points on those structures. optB88-vdW is close kin to rev-vdW-DF2, so their agreement shows little, and RPBE has no dispersion, so it binds large fragments too weakly. A star marks what is adsorbed. Each fragment is alone in its cell on a clean face, where a film that grows is crowded and rough. Energies are electronic, with no zero-point energy unless they say so. The slab is Rh48Si48, with its lowest 48 atoms held, in a cell of 1.58 nm² by 22.5 Å, with a dipole correction. Its k-mesh is 2×2 shifted for structures and 2×2 shifted for energies, which are extrapolated from a Gaussian smearing of 0.2 eV. Each energy had a search for lower electronic states. rev-vdW-DF2's also tested for a magnet, and the other methods have spin only where it found one. Free molecules and solids were relaxed in rev-vdW-DF2 too, in cells and meshes of their own, and each method has one cutoff for them and the slab. Atoms count as bonded within 1.22 times the sum of their covalent radii plus 0.1 Å, and hollows of different stacking aren't told apart. Wavenumbers are with the slab held still, so by the reduced mass the stretch of a bond to one of its atoms is too low, by up to about half where that atom is much the lighter.", "search": "The learned potential PET-MAD relaxed 40 starts, which were made by docking it at random sites. It then tried 16 changes to the lowest. Another learned potential relaxed 48 more starts. DFT relaxed 5 of the proposed structures.", "known_errors": ["Against 9 binding energies of H, O and small molecules on Ru, Rh and Ir, derived from measurements, the mean absolute error was 0.33 eV (29% of the mean size) in rev-vdW-DF2, 0.49 (43%) in r²SCAN+rVV10, 0.33 (29%) in optB88-vdW and 0.29 (25%) in RPBE. In rev-vdW-DF2, all of them were too strong. RPBE's error is mostly that of NH₃ and two alkanes, which it binds too weakly or not at all. In rev-vdW-DF2, 7 differences between them of over 0.2 eV (0.61 on average) were 25% off, and 100% had the right sign. So rev-vdW-DF2 missed our pass mark (0.2 eV and 25%, with differences under 50% off and 85% right in sign). Trends between faces are barely tested. No measured case had a halogen, a precursor or a large ligand, or was on Mo or a compound.", "No measured case had B, Si, P, a bare cluster or a C–C scission, and the error in an energy of formation grows with each atom.", "A random 75 early fragments were searched again, about three times as hard and from another seed. In rev-vdW-DF2 that found a state over 0.1 eV lower (3% of a mean formation energy) in 6 of them, by at most 0.8 eV. The larger ones among them had had about 50 to 65 starts on PET-MAD, where later ones have 112."], "formation_energy_eV": {"reaction": "BH3(g) + NH3(g) → BN* + 3 H2(g)", "rev-vdW-DF2": -0.44, "r²SCAN+rVV10": -0.27, "optB88-vdW": -0.46, "RPBE": 0.13, "range": "0.59 eV, 182% of their mean size (0.19 eV without RPBE)", "signs": "differ, but only by RPBE's"}, "in_rev-vdW-DF2": {"bonded": "B to 2 Rh; N to 1 Si", "bonds_to_the_slab_Å": {"B1–Rh(s)": [2.03, 2.36], "N2–Si(s)": [1.74]}, "own_bonds_Å": {"B1–N2": 1.33}, "bader_charge_e": -0.88, "bader_charges_e": {"B1": 1.08, "N2": -1.96}, "work_function_eV": {"clean": 4.84, "with_it": 5.01}, "d_band_centre_of_the_bonded_atoms_when_clean_eV": -2.06, "largest_move_of_a_slab_atom_Å": 0.26, "poses_and_their_eV_above_it_on_the_structures_mesh": [["B to 2 Rh; N to 1 Si", 0.0], ["B to 2 Rh; N to 1 Si", 0.04], ["B to 2 Rh and 2 Si; N to 1 Si", 0.17], ["B to 2 Rh and 2 Si; N to 1 Si", 0.23]], "structure_Å": "B1 0.00 0.00 0.95; N2 -1.19 0.37 1.42; Rh(s) -0.55 1.45 -0.83; Rh(s) 1.45 -0.53 -0.36; Si(s) -2.49 0.25 0.26"}, "run_times": ["a search for a fragment's poses with the learned potential PET-MAD (98 atoms): 150 s on 16 vCPUs (AMD EPYC).", "relaxations with a learned potential, and not DFT (98 atoms): 7 s on one shared H100.", "rev-vdW-DF2 relaxation of a slab, 6 runs (96 to 98 atoms): 34 to 183 s each on 16 vCPUs (AMD EPYC, Intel Xeon).", "rev-vdW-DF2 single point on a slab, with a search for lower electronic states, 3 runs (96 to 98 atoms): 20 to 236 s each on 16 vCPUs (AMD EPYC).", "r²SCAN+rVV10 single point on a slab, with a search for lower electronic states, 2 runs (96 to 98 atoms): 98 to 370 s each on 16 vCPUs (AMD EPYC, Intel Xeon).", "optB88-vdW single point on a slab, with a search for lower electronic states, 2 runs (96 to 98 atoms): 34 to 35 s each on 16 vCPUs (AMD EPYC).", "RPBE single point on a slab, with a search for lower electronic states, 2 runs (96 to 98 atoms): 19 to 44 s each on 16 vCPUs (AMD EPYC).", "rev-vdW-DF2 force constants of an adsorbate by finite differences in the DFT code (98 atoms): 223 s on 16 vCPUs (AMD EPYC)."]}